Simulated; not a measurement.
{"formula": "CuV2S4", "space_group": "Fd-3m", "property": "core-level shift in X-ray photoemission", "of": {"line": "V 2p", "reference": "vanadium, in space group 229"}, "method": {"name": "r²SCAN without spin–orbit coupling, with a core electron lifted to the Fermi level on one atom in a supercell of 56 atoms, and the valence electrons relaxed (ΔSCF). Our own script subtracts the reference crystal's result", "program": "VASP 6.6.1", "known_error": "Our only tests on magnets were ten lines of Fe, Co, Ni, NiO, Co₃Sn₂S₂, CuBi₂O₄ and VN (to which r²SCAN gives moments), of which divalent Cu's lay 1.5 eV below the measured one, and the others from 0.7 below to 0.4 above, while in ionic oxides without moments most lines were about 1 eV too high. Those tests didn't try a hole again from a larger moment. The reference was allowed no moments, and allowing them could change this shift."}, "notes": ["A positive shift is a higher binding energy than the reference's. The initial-state part is from the level's depth in the ground state, and the screening part is positive where the hole is screened less well than in the reference. Satellites, vibrations and surfaces are left out.", "The reference was calculated at its measured structure.", "The remaining notes are on the crystal's structure and ground state.", "A real form can lie above another if it is made at high pressure or temperature. DFT can also misrank two forms, as r²SCAN puts rutile above anatase, and hcp Co above bcc.", "Without a U, r²SCAN can turn an insulating sulfide or selenide with moments into a metal, as r²SCAN did GaV₄S₈ in our tests, though most such metals had no gap in HSE06 either.", "r²SCAN can give a metal moments that are too large, or that the real one lacks, and can choose the wrong order."], "caution": "The crystal's structure or ground state is in some doubt; see the notes after the results.", "values": {"binding_energy_from_the_fermi_level_eV": 511.84, "binding_energy_shift_eV": null, "initial_state_part_eV": null, "screening_part_eV": -1.06, "counted_from": "the Fermi level", "reference_counted_from": "the Fermi level"}, "structure": {"origin_choice": 2, "cell": {"a": 9.857}, "sites": [["Cu", "8a", 0.125, 0.125, 0.125], ["V", "16d", 0.5, 0.5, 0.5], ["S", "32e", 0.2557, 0.2557, 0.2557]], "relaxed_in": "r²SCAN", "starting_structure": "a calculated one from the Materials Project"}, "ground_state": {"method": "r²SCAN", "program": "our DFT code", "energy_above_hull_meV_per_atom": 20, "magnetic_order": "ferromagnetic"}, "notes_on_the_results": {"notes": ["The spins were started in the crystal's ferromagnetic order. The reference, vanadium, is calculated with no moments allowed, so any shift includes what the moments themselves do. Any shift or part of it that depends much on that choice is left out. The binding energy depends on it by as many eV as the shift does. The calculated moment on V, if it is real, would split the line into a multiplet. That is left out, since the level is averaged over both spins, so a spectrum's tallest peak may lie elsewhere. The hole changes its atom's valence moment from 1.5 to 2.9 μB. A real line then has satellites, and this is the energy of its best screened part.", "The level's depth is from the crystal's own cell, and the screening part from two runs of the supercell with the same settings, with the hole and without. There the hole's atom is a species of its own, and the others may have softer PAW files. A first run of the hole, continued from the ground state, lowered its atom's moment to 0.1 μB, so a second was minimised directly, from about 1.5 μB more than the atom has in the ground state, on another patched build of the same VASP. That one is 2.17 eV lower, and is the one taken. The times include both. No other start was tried.", "The remaining notes are on the crystal's structure and ground state.", "Another structure of this formula, one from the Materials Project in space group F-43m, lies 7 meV per atom below the crystal.", "The V ions lie on a symmetry axis and, by a rough count from the net moment, may have their d level partly filled, and no run started from a Jahn–Teller distortion that alternates from ion to ion. So r²SCAN could have missed a gap that needs such a distortion, or an order of the orbitals or charges."]}, "run_times": {"this_property": ["VASP, r²SCAN ground state with its core levels, 2 runs: 14 s (1 atom, 25×25×25 k-mesh) and 3.5 min (14 atoms, 7×7×7 k-mesh, spin-polarised) on 16 vCPUs (AMD EPYC).", "VASP, r²SCAN ΔSCF core-level binding energy from a ground state and a core-hole run, 2 runs: 2.9 min (27 atoms, 4×4×4 k-mesh) and 41 min (56 atoms, 32 k-points, spin-polarised) on 16 vCPUs.", "VASP, r²SCAN core-hole run by direct minimisation (56 atoms, 32 k-points, spin-polarised): 51 min on 16 vCPUs (AMD EPYC).", "Together these used 26 vCPU-hours.", "Its runs, timed or not, include those on its reference."]}}